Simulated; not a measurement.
{"formula": "C4H4BrCsN2O3", "space_group": "P2_1/c", "property": "surface energy and band edges", "of": {"face": "(0 0 1)", "termination": "H, with O at 0.15 Å beneath it as cut"}, "method": {"name": "r²SCAN+rVV10 on a slab, with HSE06 for the band edges that are marked so", "program": "dft", "known_error": "In our tests on ten faces, ionisation energies were on average 0.4 eV off in HSE06 and 0.8 in r²SCAN, and up to 1.1 and 1.7 too low (MgO), and seven faces' affinities 0.3 and 0.4 eV off on average, and up to 0.9 and 1.2; the surface energy is untested."}, "notes": ["The band edges are the crystal's own, and leave out the face's states in the gap.", "The cut parts a slightly buckled plane of atoms, and a face that ends in the whole plane can have very different values.", "The cut breaks 4.9 Cs–O (3.06 to 3.10 Å) and 2.5 Cs–Br (3.75 Å) bonds per nm², besides 2.5 H···O (1.83 Å) hydrogen bonds, for the two new faces together.", "The slab is bare and stoichiometric. A learned potential (PET-OMat) chose its cut and starting positions, from which r²SCAN+rVV10 relaxed it, with its middle held. A reconstruction may have been missed.", "The remaining notes are on the crystal's structure and ground state.", "The gap in r²SCAN+rVV10 is typically 20 to 30% too narrow, by our tests."], "structure": {"cell": {"a": 8.974, "b": 9.06, "c": 13.546, "beta": 131.85}, "sites": [["Cs", "4e", 0.1399, 0.1088, 0.3651], ["C", "4e", 0.233, 0.6356, 0.6608], ["C", "4e", 0.3432, 0.7296, 0.1762], ["C", "4e", 0.3399, 0.5116, 0.5573], ["C", "4e", 0.3995, 0.7234, 0.0943], ["O", "4e", 0.1416, 0.6288, 0.6981], ["O", "4e", 0.3641, 0.1045, 0.0226], ["O", "4e", 0.4548, 0.6109, 0.0779], ["N", "4e", 0.2517, 0.5135, 0.6095], ["N", "4e", 0.3962, 0.6444, 0.5429], ["H", "4e", 0.2002, 0.0871, 0.1128], ["H", "4e", 0.2641, 0.6289, 0.1621], ["H", "4e", 0.4861, 0.7313, 0.2799], ["H", "4e", 0.4683, 0.6382, 0.5079], ["Br", "4e", 0.126, 0.1801, 0.6315]], "relaxed_in": "r²SCAN+rVV10", "starting_structure": "a measured one from the Crystallography Open Database", "slab": {"atoms": 180, "thickness_A": 30.3, "surface_cell": {"a": 9.06, "b": 8.97, "gamma": 90.0}}}, "values": {"surface_energy_J_per_m2": 0.26, "ionisation_energy_eV": 6.11, "electron_affinity_eV": 2.58, "ionisation_energy_hse06_eV": 6.59, "electron_affinity_hse06_eV": 2.18, "gap_at_face_eV": 3.35, "filled_surface_states_above_valence_top_eV": 0.18, "tensile_surface_stress_averaged_over_directions_N_per_m": 0.1, "outer_atoms_move_out_from_slab_middle_A": {"H": 0.22}}, "ground_state": {"method": "r²SCAN+rVV10", "program": "dft", "energy_above_hull_meV_per_atom": 86, "magnetic_order": "none"}, "notes_on_the_results": {"notes": ["Another cut of this face gives 0.19 J/m²."]}, "run_times": {"this_property": ["The learned potential PET-OMat, first guess at the structure, which DFT may not use (60 atoms): 20 s on 4 vCPUs (Intel Xeon).", "The learned potential PET-OMat, screening and relaxations of candidate slabs, 5 runs: from 11 s (at most 128 atoms) to 23 min (at most 200 atoms, 6 faces) on 16 vCPUs (AMD EPYC), summing to 63 min.", "r²SCAN+rVV10 relaxation in a fixed cell, 10 runs (cell with vacuum): from 57 s (120 atoms, 4 k-points, 8 steps) to 4.3 min (180 atoms, 2 k-points, 18 steps) on 16 vCPUs, summing to 17 min.", "r²SCAN+rVV10 single point, 18 runs: from 9 s (60 atoms, 3×3×3 k-mesh) to 6.4 min (300 atoms, 4 k-points, cell with vacuum) on 16 vCPUs, summing to 20 min.", "r²SCAN+rVV10 single point with band energies, 6 runs: from 8 s (60 atoms, 8 k-points, bands at 1 k-point) to 9.5 min (300 atoms, 4 k-points, bands at 14 k-points, cell with vacuum) on 16 vCPUs, summing to 21 min.", "HSE06 single point with band energies (60 atoms, 8 k-points, bands at 1 k-point): 30 s on 32 vCPUs (Intel Xeon).", "HSE06 single point, 5 runs (cell with vacuum): from 69 s (120 atoms, 2 k-points) to 2.2 min (120 atoms, 4 k-points) on 16 vCPUs, summing to 8.3 min.", "Together these used 35 vCPU-hours.", "These runs were for 5 cuts of its faces together."]}}